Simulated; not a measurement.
{"formula": "Zr2NiRh", "space_group": "P2_1/m", "property": "electric field gradients and quadrupole couplings", "method": {"name": "r²SCAN", "program": "our DFT code", "known_error": "In our tests on 74 crystals, 83 quadrupole couplings of various elements lay typically 10% from the measured ones, and within 25% four times in five, though small ones can be far off."}, "notes": ["The gradients are for atoms at rest. Vzz is the tensor's principal value of largest size. A coupling is the size of eQVzz/h, for the isotope's tabulated quadrupole moment Q (Stone, IAEA, INDC(NDS)-0833, 2021). A site's number counts its element's sites in the structure's order.", "The gradient at Ni is less sure than the known error says. In our repeats of gradients over 0.3 × 10²¹ V/m² that passed our other checks, our DFT code's and VASP's sizes differed by over a quarter at 17 of 48 sites of Ni and 12 of 44 of Ir, against 4% of all others."], "caution": "Some of these results are doubtful; see the notes after them.", "values": {"sites": {"Zr1": {"Vzz_1e21_V_per_m2": 3.0, "asymmetry": 0.16, "isotope": "91Zr", "quadrupole_coupling_size_MHz": 12.7, "highest_NQR_line_MHz": 3.8}, "Zr2": {"Vzz_1e21_V_per_m2": -2.07, "asymmetry": 0.88, "isotope": "91Zr", "quadrupole_coupling_size_MHz": 8.82, "highest_NQR_line_MHz": 2.38}, "Ni": {"Vzz_1e21_V_per_m2": 2.77, "asymmetry": 0.68, "Vzz_axis": "along c", "isotope": "61Ni", "quadrupole_coupling_size_MHz": 10.8, "highest_NQR_line_MHz": 5.82}, "Rh": {"Vzz_1e21_V_per_m2": 7.96, "asymmetry": 0.34}}}, "structure": {"cell": {"a": 5.291, "b": 4.184, "c": 6.601, "beta": 108.05}, "sites": [["Zr", "2e", 0.2127, 0.25, 0.4313], ["Zr", "2e", 0.225, 0.25, 0.9309], ["Ni", "2e", 0.6758, 0.25, 0.2992], ["Rh", "2e", 0.6783, 0.25, 0.789]], "relaxed_in": "r²SCAN", "starting_structure": "a calculated one from the Alexandria database"}, "ground_state": {"method": "r²SCAN", "program": "our DFT code", "energy_above_hull_meV_per_atom": 12, "magnetic_order": "none"}, "notes_on_the_results": {"notes": ["By Löwdin's projections, Ni's d orbitals hold 8.82 electrons, and dxy + dx²−y² − (dxz + dyz)/2 − dz² is −0.06, with z along the axis of Vzz. These counts move charge from anions to cations, so they compare only between sites with like neighbours, and to about 0.03 electron. A positive imbalance makes Vzz more positive, but uneven p orbitals, which aren't counted, often outweigh it.", "At Zr1, Zr2 and Rh, a coarser mesh of k-points may change the gradient by up to a quarter, or by 0.04 × 10²¹ V/m² where it is small.", "Where the asymmetry is near 1, Vzz's sign and axis say little."]}, "run_times": {"this_property": ["Our DFT code, r²SCAN single point with electric field gradients, 2 runs (8 atoms): 24 s (1,280 k-points) and 45 s (2,808 k-points) on 16 vCPUs.", "Our DFT code, r²SCAN single point (8 atoms, 616 k-points): 9 s on 16 vCPUs (AMD EPYC).", "Together these used 21 vCPU-minutes."]}}